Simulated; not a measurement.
{"formula": "Sr2Ag3ZnSn4", "space_group": "P-4m2", "property": "orbital make-up of the electronic states", "method": {"name": "r²SCAN, with Löwdin's projections of the states", "program": "our DFT code", "known_error": "In our tests on 61 crystals, our DFT code and VASP agreed within 0.05 eV on a centre and 1 point on a share nine times in ten, but another choice of orbitals often changes a share by 10 to 60% of itself, and typically moves a centre by 0.1 eV, or by 0.3 for an early metal's d and 0.7 for a metal's p."}, "notes": ["Our DFT code projects the states on free atoms' orbitals, made orthogonal by Löwdin's method, and our own script averages over energy, so counts and shares are approximate.", "A shell's centre is the mean energy of the middle 80% of its filled states, over all its element's atoms, and its marks are the means around their 10% and 90% points. Its count includes its share of the bonds, so a formally empty shell has one too.", "In our tests against measurement (in arXiv:1505.05245 and arXiv:2007.11150), r²SCAN put the d states of Zn and Cd 1.6 to 3.2 eV too high.", "Energies are from the Fermi level, and states are counted down to −12 eV, or −17 for Zn 3d, Sn 5s and Sn 5p. A shell may have gaps between its marks, so its centre is a mean and needn't be a level. Weight in a distant band can pull a mark far out, and the centre too.", "Densities of states are of both spins, and are converged to about 5%, except beside narrow peaks and in dips. Those at the Fermi level are averaged over about 0.1 eV, so beside a steep edge they take in its tail.", "The rest of the states lies in shells that aren't named, such as most elements' outer s, or in no orbital, as between the atoms. Most metals' empty p shells aren't projected on, so their neighbours' counts and shares take in part of that weight.", "The empty d shell of Sr is projected on for the shares, and not for the counts.", "The d shell of Sr is wide enough to take in part of the neighbours' states, so its weight at the Fermi level can be too high.", "These states are calculated without spin–orbit coupling, which would split Sn 5p."], "structure": {"cell": {"a": 4.592, "c": 11.932}, "sites": [["Sr", "2g", 0, 0.5, 0.2421], ["Ag", "1a", 0, 0, 0], ["Ag", "2g", 0, 0.5, 0.6428], ["Zn", "1b", 0.5, 0.5, 0], ["Sn", "1c", 0.5, 0.5, 0.5], ["Sn", "1d", 0, 0, 0.5], ["Sn", "2g", 0, 0.5, 0.8698]], "relaxed_in": "r²SCAN", "starting_structure": "a calculated one from the Alexandria database"}, "values": {"filled_shells": {"Ag 4d": {"electrons_per_atom": 9.8, "centre_eV": -5.21, "lower_mark_eV": -5.8, "upper_mark_eV": -4.3}, "Zn 3d": {"electrons_per_atom": 10.0, "centre_eV": -7.41, "lower_mark_eV": -7.8, "upper_mark_eV": -7.2}, "Sn 5s": {"electrons_per_atom": 1.6, "centre_eV": -7.32, "lower_mark_eV": -9.3, "upper_mark_eV": -2.5}, "Sn 5p": {"electrons_per_atom": 3.4, "centre_eV": -2.48, "lower_mark_eV": -6.0, "upper_mark_eV": -0.5}}, "states_at_the_fermi_level_per_eV_per_atom": 0.34, "mean_states_per_eV_per_atom_in_ranges_from_the_fermi_level": {"−1.5 to 0 eV": 0.47, "−0.3 to 0 eV": 0.34, "0 to 0.3 eV": 0.37, "0 to 1.5 eV": 0.24}, "shares_at_the_fermi_level_percent": {"Sn 5p": 61, "Sr 4d": 16, "Ag 4d": 6, "Sn 5s": 6, "the rest": 10}, "states_at_the_fermi_level_per_eV_per_atom_of_its_element": {"Sr 4d": 0.28, "Ag 4d": 0.072, "Zn 3d": 0.011, "Sn 5s": 0.053, "Sn 5p": 0.52}}, "ground_state": {"method": "r²SCAN", "program": "our DFT code", "energy_above_hull_meV_per_atom": 8, "magnetic_order": "none"}, "notes_on_the_results": {"notes": ["Within 1.5 eV of the Fermi level the density of states, per eV and atom and averaged over about 0.1 eV, is highest (0.57) at −1.15 eV. It stays above half of that from −2.88 to +0.38 eV, which reaches beyond those 1.5 eV. Within 1.5 eV of the Fermi level it is lowest (0.10) at +1.05 eV."]}, "run_times": {"this_property": ["Our DFT code, r²SCAN single point with density of states, 2 runs (10 atoms, 192 k-points, 1,176-point k-mesh for the density of states): 26 to 47 s each on 16 vCPUs (AMD EPYC).", "Of these, the runs added for the analysis of the shells (methods run: r²SCAN) used 13 vCPU-minutes.", "Of these, the runs added for the analysis of the Fermi level (methods run: r²SCAN) used 6.9 vCPU-minutes.", "A calculation may also rest on runs that weren't added for it."]}}